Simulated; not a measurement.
{"formula": "Rb5LiNiSi2O8", "space_group": "C2/c", "property": "band gap under pressure", "method": {"name": "r²SCAN+U (U = 2.4 eV on Ni), from cells of slightly less and more volume with the shape and atoms relaxed, at 0 K", "program": "dft", "known_error": "In our tests of r²SCAN on nine mostly stiff crystals without moments, the gap's dE/d ln V was on average 1.0 eV from the measured one and its dE/dP 7 meV per GPa, though a soft crystal's error per GPa can be many times that."}, "notes": ["The remaining notes are on the crystal's structure and ground state.", "In a compound of low-spin Fe, Co or Ni without moments, the gap in r²SCAN+U can be too wide as well as too narrow."], "caution": "Some of these results are doubtful; see the notes after them.", "structure": {"cell": {"a": 8.6, "b": 10.26, "c": 13.777, "beta": 101.47}, "sites": [["Rb", "4e", 0, 0.1323, 0.25], ["Rb", "8f", 0.1065, 0.352, 0.5723], ["Rb", "8f", 0.2251, 0.1839, 0.85], ["Li", "4e", 0, 0.4583, 0.25], ["Ni", "4a", 0, 0, 0], ["Si", "8f", 0.2484, 0.4692, 0.3694], ["O", "8f", 0.0694, 0.0898, 0.6211], ["O", "8f", 0.1115, 0.3598, 0.3671], ["O", "8f", 0.1953, 0.4438, 0.77], ["O", "8f", 0.216, 0.0562, 0.0269]], "relaxed_in": "r²SCAN+U (U = 2.4 eV on Ni)", "starting_structure": "a measured one from the Crystallography Open Database"}, "values": {"gap_slope_with_pressure_meV_per_GPa": 10.9, "gap_slope_with_log_volume_eV": -0.4, "least_direct_gap_slope_with_log_volume_eV": -0.42, "hydrostatic_bulk_modulus_GPa": 36.6}, "ground_state": {"method": "r²SCAN+U", "program": "dft", "energy_above_hull_meV_per_atom": 19, "band_gap_eV": 2.93, "magnetic_order": "none"}, "notes_on_the_results": {"notes": ["With 2% less and more volume (steps of 0.02 in ln V), and the shape and atoms relaxed, the pressure changes by +0.79 and −0.68 GPa, which is a bulk modulus of 36.6 GPa. Each 1% of volume changes a by 0.50%, b by 0.37% and c by 0.19%, and the angles too.", "The r²SCAN+U gap changes by +9 meV when squeezed and by −7 meV when stretched, so dE/d ln V is −0.40 eV and dE/dP is 10.9 meV per GPa.", "The gap stays direct, so the least direct gap has nearly the same slope.", "A slope of under 1 eV in the volume is within the method's error, so even its sign is unsure."]}, "run_times": {"this_property": ["r²SCAN+U relaxation in a fixed cell, 9 runs (34 atoms, 72 k-points): from 31 s (4 steps) to 1.9 min (5 steps) on 16 vCPUs (Intel Xeon), summing to 9.1 min.", "r²SCAN+U single point with band energies, 3 runs (34 atoms, 72 k-points, bands at 51 k-points): 39 to 45 s each on 16 vCPUs (Intel Xeon), summing to 2.1 min.", "Together these used 3.0 vCPU-hours."]}}